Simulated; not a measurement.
{"formula": "Cs3Bi2Br9", "space_group": "P-3m1", "property": "relaxed structure and ground state", "method": {"name": "LAK", "program": "VASP 6.6.1", "in_general": "The crystal is relaxed with density functional theory in VASP, a plane-wave PAW code, using LAK, a meta-GGA functional, with spin. DFT starts from a learned potential's guess (PET-MAD or PET-OMat) where that lies near the starting structure, and from the starting structure too where the guess goes far. A few collinear magnetic orders are tried wherever a moment survives, and the relaxation keeps the starting symmetry unless such an order lowers it. All this is at 0 K, for perfectly ordered crystals, without zero-point energy, spin–orbit coupling, a Hubbard U or long-range dispersion forces. VASP gives the energies, forces and stresses, and our own optimiser moves the atoms and the cell, with the stress corrected for the finite cutoff.", "caveats": ["Spin–orbit coupling, which is left out, may narrow this gap. In our tests on 266 insulators with bismuth, pooled over methods from PBE and r²SCAN to hybrids and G₀W₀, it took 0.45 eV off the gap in the median, and up to 1.7."]}, "values": {"volume_Å3_per_atom": 39.55, "density_g_per_cm3": 4.61, "formation_energy_eV_per_atom": -1.398, "band_gap_eV": 3.02, "least_direct_gap_eV": 3.04, "magnetic_order": "none"}, "structure": {"cell": {"a": 8.01, "c": 9.965}, "sites": [["Cs", "1a", 0, 0, 0], ["Cs", "2d", "1/3", "2/3", 0.333], ["Bi", "2d", "1/3", "2/3", 0.8031], ["Br", "3e", 0.5, 0, 0], ["Br", "6i", 0.1641, 0.8359, 0.6576]], "relaxed_in": "LAK", "starting_structure": "a measured one from the Crystallography Open Database", "before_relaxation": {"space_group": "P-3m1", "cell": {"a": 7.972, "c": 9.867}, "sites": [["Cs", "1a", 0, 0, 0], ["Cs", "2d", "1/3", "2/3", 0.3331], ["Bi", "2d", "1/3", "2/3", 0.8082], ["Br", "3e", 0.5, 0, 0], ["Br", "6i", 0.1676, 0.8324, 0.6606]]}}, "measured": ["Measured at an unlisted temperature: a = 7.972 Å and c = 9.867 Å (Lazarini, Acta Crystallographica B 33, 2961, 1977; COD 2106376). The relaxed volume is 2.0% larger. In the measured cell, the relaxed fractional coordinates put every atom within 0.06 Å of its measured place."], "notes_on_the_results": {"notes": ["Relaxed Cs₃Bi₂Br₉: space group P-3m1, 14 atoms in the primitive cell, 39.55 Å³ per atom, 4.61 g/cm³", "Neighbours: Cs1 has 12 Br (6 at 4.00 and 6 at 4.10 Å) [CsBr₁₂ cuboctahedron]. Cs2 has 12 Br (3 at 4.00, 6 at 4.01 and 3 at 4.04 Å) [CsBr₁₂ cuboctahedron]. Bi has 6 Br (3 at 2.76 and 3 at 3.03 Å) [BiBr₆ octahedron, angles 83 to 95°]. Br1 has 2 Bi at 3.03 Å (180° apart) and 4 Cs (2 at 4.00 and 2 at 4.04 Å). Br2 has 1 Bi at 2.76 Å and 4 Cs (1 at 4.00, 2 at 4.01 and 1 at 4.10 Å).", "Formation energy: −1.398 eV per atom, from bcc Cs (space group Im-3m), rhombohedral Bi (space group R-3m) and solid Br₂ (space group Cmce).", "Magnetism: no moments survive from a start with parallel spins.", "Band gap (LAK): 3.02 eV, indirect, from a point near k = (0.13, 0.07, 0) to Γ. At their nearest, the two edges' k-points lie 0.16 Å⁻¹ apart. The least direct gap is 3.04 eV, at Γ. Spin–orbit coupling, which is left out, may narrow this gap. In our tests on 266 insulators with bismuth, pooled over methods from PBE and r²SCAN to hybrids and G₀W₀, it took 0.45 eV off the gap in the median, and up to 1.7. Here k is in the reciprocal axes of the conventional cell."]}, "run_times": {"this_calculation": ["VASP, LAK single point (14 atoms, 18 k-points, spin-polarised, light settings): 7.8 min on 4 vCPUs (AMD EPYC).", "The learned potential PET-OMat, finite-difference Hessian to precondition DFT's relaxation, 2 runs (14 atoms): 8 to 11 s each on 4 vCPUs.", "VASP, LAK relaxation, 2 runs (14 atoms): 4.2 min (36 k-points, 3 steps) and 5.3 min (18 k-points, 4 steps) on 16 vCPUs (AMD EPYC).", "VASP, LAK single point with band energies (14 atoms, 18 k-points, bands at 69 k-points): 7.8 min on 16 vCPUs (AMD EPYC).", "Together these used 5.2 vCPU-hours."]}}